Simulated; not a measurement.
{"formula": "Fe2Pd3Ag", "space_group": "P4/mmm", "property": "electric field gradients and quadrupole couplings", "method": {"name": "r²SCAN", "program": "our DFT code", "known_error": "In our tests on 74 crystals, none a known magnet or with a U, 83 quadrupole couplings lay typically 10% from the measured ones, but small ones can be far off, and in four salts with nearly degenerate d orbitals Fe's Mössbauer splittings were mostly 1.6 to 3 times too large."}, "notes": ["The gradients are for atoms at rest. Vzz is the tensor's principal value of largest size. A coupling is the size of eQVzz/h, for the isotope's tabulated quadrupole moment Q (Stone, IAEA, INDC(NDS)-0833, 2021). A site's number counts its element's sites in the structure's order.", "The gradients are those of the magnetic state, whose order, uneven filling of the orbitals or slight distortion can give a site a gradient or an asymmetry that the structure's symmetry forbids. Where it makes a site's atoms differ, the largest is given. An NQR line leaves out the hyperfine field of that order, which would split it.", "The remaining notes are on the crystal's structure and ground state.", "r²SCAN puts the magnetic metals Cr, Fe and Co too low in energy beside many of their compounds, so one that has been made can seem unstable, most of all where that element is among its competing phases.", "r²SCAN can give a metal moments that are too large, or that the real one lacks, and can choose the wrong order."], "caution": "Some of these results are doubtful; see the notes after them.", "values": {"sites": {"Fe": {"Vzz_1e21_V_per_m2": 3.02, "asymmetry": 0.0}, "Pd1": {"Vzz_1e21_V_per_m2": 1.3, "asymmetry": 0.0, "Vzz_axis": "along c", "isotope": "105Pd", "quadrupole_coupling_size_MHz": 20.8, "highest_NQR_line_MHz": 6.24}, "Pd2": {"Vzz_1e21_V_per_m2": 3.04, "asymmetry": 0.0, "Vzz_axis": "along c", "isotope": "105Pd", "quadrupole_coupling_size_MHz": 48.5, "highest_NQR_line_MHz": 14.5}, "Ag": {"Vzz_1e21_V_per_m2": -0.71, "asymmetry": 0.0}}}, "structure": {"cell": {"a": 2.768, "c": 11.35}, "sites": [["Fe", "2g", 0, 0, 0.1605], ["Pd", "1c", 0.5, 0.5, 0], ["Pd", "2h", 0.5, 0.5, 0.3148], ["Ag", "1b", 0, 0, 0.5]], "relaxed_in": "r²SCAN", "starting_structure": "a calculated one from the Alexandria database"}, "ground_state": {"method": "r²SCAN", "program": "our DFT code", "energy_above_hull_meV_per_atom": 15, "magnetic_order": "ferromagnetic"}, "notes_on_the_results": {"notes": ["By Löwdin's projections, Pd1's d orbitals hold 9.35 electrons, and dxy + dx²−y² − (dxz + dyz)/2 − dz² is −0.01, with z along the axis of Vzz; Pd2's d orbitals hold 9.42 electrons, and dxy + dx²−y² − (dxz + dyz)/2 − dz² is 0.00, with z along the axis of Vzz. These counts move charge from anions to cations, so they compare only between sites with like neighbours, and to about 0.03 electron. A positive imbalance makes Vzz more positive, but uneven p orbitals, which aren't counted, often outweigh it.", "The gradient at Pd1 and Pd2 is what is left of large parts that cancel. In our repeats of gradients over 0.3 × 10²¹ V/m² that passed our other checks, our DFT code's and VASP's sizes differed by over a quarter at 3 of 36 sites of Pd and 12 of 55 of Pt.", "At Fe and Ag, a coarser mesh of k-points may change the gradient by up to a quarter, or by 0.04 × 10²¹ V/m² where it is small."]}, "run_times": {"this_property": ["Our DFT code, r²SCAN single point with electric field gradients, 2 runs (6 atoms, spin-polarised): 36 s (2,048 k-points) and 52 s (4,410 k-points) on 16 vCPUs (AMD EPYC).", "Our DFT code, r²SCAN single point (6 atoms, 1,296 k-points, spin-polarised): 86 s on 4 vCPUs (AMD EPYC).", "Together these used 29 vCPU-minutes."]}}